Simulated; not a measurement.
{"formula": "CaAuIn", "space_group": "P-6m2", "property": "plasma frequency and Fermi velocity", "method": {"name": "r²SCAN", "program": "The DFT code and BoltzTraP2 26.3.1", "known_error": "In our tests on 28 metals, its plasma frequencies missed the measured ones by 13% in the median and were mostly too high, most of all in the magnets Fe and FeSn, at 1.7 and 2.6 times the measured."}, "notes": ["BoltzTraP2 interpolated the bands from 520 irreducible k-points. The sums over the Fermi surface are at 300 K, without spin–orbit coupling. The plasma frequency is Drude's, unscreened. All electrons are taken to have one mean free path λ, which isn't calculated. Correlations that make electrons heavier are left out."], "structure": {"cell": {"a": 4.785, "c": 3.666}, "sites": [["Ca", "1a", 0, 0, 0], ["Au", "1d", "1/3", "2/3", 0.5], ["In", "1f", "2/3", "1/3", 0.5]], "relaxed_in": "r²SCAN", "starting_structure": "a calculated one from the Alexandria database"}, "values": {"plasma_frequency_eV": 5.44, "rms_fermi_velocity_1e5_m_per_s": 8.22, "resistivity_times_mean_free_path_1e-16_ohm_m2": 14.4, "lowest_plasma_frequency_eV": 5.22, "highest_plasma_frequency_eV": 5.86, "resistivity_times_mean_free_path_along_best_axis_1e-16_ohm_m2": 13.5, "resistivity_times_mean_free_path_along_worst_axis_1e-16_ohm_m2": 14.9}, "ground_state": {"method": "r²SCAN", "program": "dft", "energy_above_hull_meV_per_atom": 49, "magnetic_order": "none"}, "notes_on_the_results": {"notes": ["The plasma frequency is 5.22 eV in the ab plane and 5.86 along c, with a root mean square of 5.44. On their own k-mesh, these sums have 0.41 states per eV and atom at the Fermi level.", "The resistivity times λ is 14.9 × 10⁻¹⁶ Ω m² in the ab plane and 13.5 along c, with a harmonic mean of 14.4.", "The remaining notes are on the crystal's structure and ground state.", "The crystal lies 49 meV per atom above another structure of this formula, a measured one (COD 1510059) in space group Pnma."]}, "run_times": {"this_property": ["r²SCAN single point with band energies, 5 runs (3 atoms, 704 k-points): from 10 s (bands at 520 k-points) to 19 s (bands at 240 k-points) on 4 vCPUs (Intel Xeon), summing to 63 s.", "BoltzTraP2, band interpolation and Boltzmann transport, 3 runs (3 atoms, 4 bands): from 6 s (98 irreducible k-points) to 10 s (520 irreducible k-points) on 4 vCPUs (AMD EPYC), summing to 24 s.", "Together these used 5.8 vCPU-minutes."]}}